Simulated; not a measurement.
{"formula": "LiCuPu2O8", "space_group": "Cmmm", "property": "relaxed structure and formation energy", "method": {"name": "r²SCAN", "program": "dft", "known_error": "On compounds of Pa to Cm in our tests, with or without rVV10, it missed over 50 measured formation enthalpies by 0.07 to 0.08 eV per atom and 147 volumes by 2.2% on average."}, "notes": ["A learned potential took the relaxation's first steps, and DFT finished it. No distortion of lower symmetry was looked for, except any that an order of spins or orbitals brings, so the crystal may be unstable against one.", "The values with spin–orbit coupling rest on a further run, with no atom moved and the spins started along c. All the others leave it out. With Pa to Cm we haven't tested the coupling's effect on the formation energy against measurement, and it can differ much between functionals and between programs.", "The hull is built from a list of measured and predicted phases of these elements, in the same method. Most of those were relaxed by a learned potential and then loosely by DFT, which in a few left the potential's cell as it was.", "In our tests the cohesive energies of 22 transition metals missed by 0.4 eV per atom on average, and a compound carries its elements' errors in proportion.", "In our tests the cohesive energies of Th to Cm missed by up to 1 eV per atom.", "The density takes Pu's mass number as 244.", "A label such as O1 counts that element's sites, in the structure's order.", "The formation energy is relative to bcc Li, fcc Cu, distorted δ-Pu (not its usual form, antiferromagnetic in r²SCAN, unlike the real metal) and O₂ molecules.", "Our list of phases has no other structure of this formula, so none was compared.", "A partly filled 5f shell has several states in r²SCAN, and a calculation can end in one that is up to 0.1 eV per atom above the lowest, with another gap and another ranking of the magnetic orders.", "The moments on plutonium are the spins alone, without the orbital moment, which opposes the spin and is usually as large or larger. The real moments on plutonium, and their order, may be quite different, or they may vanish.", "Plutonium has no stable isotope, so this crystal is radioactive.", "Without a U, r²SCAN can turn an insulating oxide or halide with moments into a metal.", "r²SCAN can give a metal moments that are too large, or that the real one lacks, and can choose the wrong order."], "caution": "Some of these results are doubtful; see the notes after them.", "values": {"formation_energy_eV_per_atom": -2.152, "energy_above_hull_meV_per_atom": 70, "cohesive_energy_eV_per_atom": 5.04, "band_gap_eV": 0.0, "states_at_fermi_level_per_eV_per_atom": 0.05, "unenhanced_sommerfeld_coefficient_mJ_per_K2_per_mol_of_atoms": 0.13, "density_g_per_cm3": 7.98, "volume_Å3_per_atom": 11.91, "magnetic_order": "antiferromagnetic", "kind_of_order_is_decided_in_this_method": true, "net_moment_μB_per_formula_unit": 0.0, "formation_energy_with_spin_orbit_eV_per_atom": -2.232, "band_gap_with_spin_orbit_eV": 0.0, "states_at_fermi_level_with_spin_orbit_per_eV_per_atom": 0.05, "dimensions_of_bonding": 3, "is_polar": false, "nearest_neighbours_Å": {"Pu–O": 1.84, "Cu–O": 1.88, "Li–O": 1.94}, "neighbours": {"Li": "6 O (2 at 1.94 and 4 at 2.23 Å, the nearest two 180° apart) [LiO₆ octahedron, uneven bonds, angles 77 to 103°]", "Cu": "6 O (2 at 1.88 and 4 at 2.21 Å, the nearest two 180° apart) [CuO₆ octahedron, uneven bonds, angles 78 to 102°]", "Pu": "6 O (2 at 1.84, 2 at 2.12 and 2 at 2.19 Å, the nearest two 178° apart) [PuO₆ octahedron, uneven bonds, angles 72 to 107°]", "O1": "1 Li at 1.94 Å and 2 Pu at 2.12 Å", "O2": "1 Cu at 1.88 Å and 2 Pu at 2.19 Å", "O3": "1 Pu at 1.84 Å, 1 Cu at 2.21 Å and 1 Li at 2.23 Å"}, "shortest_distances_of_other_pairs_Å": {"Pu–Pu": 3.42, "Li–Cu": 3.46, "Li–Pu": 3.62, "Cu–Pu": 3.64}, "lowest_mixture_of_other_formulas": [{"formula": "PuO2", "space_group": "Fm-3m", "share_of_atoms": 0.5, "formation_energy_eV_per_atom": -3.581, "structure_is_from": "the Materials Project"}, {"formula": "LiCuO2", "space_group": "P2_1/c", "share_of_atoms": 0.333, "formation_energy_eV_per_atom": -1.28, "structure_is_from": "OQMD"}, {"formula": "O2", "space_group": "C2/m", "share_of_atoms": 0.167, "formation_energy_eV_per_atom": -0.028, "structure_is_from": "the Materials Project"}], "energy_above_that_mixture_meV_per_atom": 70}, "structure": {"cell": {"a": 6.386, "b": 6.474, "c": 6.913}, "sites": [["Li", "2a", 0, 0, 0], ["Cu", "2d", 0, 0, 0.5], ["Pu", "4l", 0, 0.5, 0.2472], ["O", "4g", 0.3045, 0, 0], ["O", "4h", 0.2938, 0, 0.5], ["O", "8n", 0, 0.2155, 0.2519]], "relaxed_in": "r²SCAN", "before_relaxation": {"source": "a calculated one from the Alexandria database", "space_group": "Cmmm", "cell": {"a": 6.482, "b": 6.605, "c": 6.915}, "sites": [["Li", "2a", 0, 0, 0], ["Cu", "2d", 0, 0, 0.5], ["Pu", "4l", 0, 0.5, 0.2484], ["O", "4g", 0.3086, 0, 0], ["O", "4h", 0.298, 0, 0.5], ["O", "8n", 0, 0.2166, 0.2514]]}}, "notes_on_the_results": {"notes": ["The states at the Fermi level are averaged over about 0.1 eV. Its bands overlap so little that this average may be what gives it most of them, so they and the Sommerfeld coefficient are only rough.", "Through its 6 O, Li shares edges with 2 Cu, and corners with 8 Pu. Through its 6 O, Cu shares edges with 2 Li, and corners with 8 Pu. Through its 6 O, Pu shares edges with 2 Pu, and corners with 4 Li and 4 Cu.", "It has no gap, as the valence and conduction bands overlap, by at least 0.07 eV. r²SCAN puts the filled 5f levels of plutonium too high and the empty ones too low, which can close a gap.", "With spin–orbit coupling it has no gap, as the valence and conduction bands overlap by at least 0.05 eV. Without it there is none, as they overlap by at least 0.07 eV. The two overlaps come from different k-points, so a change in them needn't all be the coupling's."]}, "run_times": {"relaxation_and_ground_state": ["The learned potential PET-OMat, first guess at the structure, which DFT may not use (12 atoms): 9 s on 4 vCPUs (Intel Xeon).", "r²SCAN single point, 9 runs (12 atoms): from 20 s (144 k-points, light settings) to 78 s (144 k-points, spin-polarised, light settings) on 4 vCPUs (Intel Xeon), summing to 7.4 min.", "r²SCAN single point, 25 runs (spin-polarised): from 11 s to 3.2 min (both of those: 24 atoms, 96 k-points, light settings) on 16 vCPUs, summing to 23 min.", "r²SCAN relaxation, 3 runs (spin-polarised): from 46 s (12 atoms, 256 k-points, 8 steps) to 2.9 min (12 atoms, 144 k-points, 10 steps) on 16 vCPUs, summing to 4.6 min.", "r²SCAN single point with band energies, 2 runs (24 atoms, 336 k-points, spin-polarised): 67 s (bands at 44 k-points) and 96 s (bands at 165 k-points) on 16 vCPUs (Intel Xeon).", "r²SCAN single point with density of states (24 atoms, 90 k-points, 720-point k-mesh for the density of states, spin-polarised): 43 s on 16 vCPUs (Intel Xeon).", "r²SCAN+SOC single point with density of states (24 atoms, 90 k-points, 720-point k-mesh for the density of states): 10 min on 16 vCPUs (Intel Xeon).", "r²SCAN+SOC single point with band energies (24 atoms, 90 k-points, bands at 14 k-points): 8.4 min on 16 vCPUs (Intel Xeon).", "Together these used 14 vCPU-hours."]}}